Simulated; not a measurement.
{"formula": "ZnCrSnS4", "space_group": "Imma", "property": "magnetic moments under pressure", "method": {"name": "r²SCAN, from cells of slightly less and more volume with the shape and atoms relaxed, at 0 K", "program": "dft", "known_error": "In our tests of r²SCAN on three strongly magnetic metals, the net moment's fall with pressure was within 12% of the measured one in two of them, but three times too small in YFe₂, and in 29 crystals whose d ln m/d ln V was 1 or more, another meta-GGA found no magnetic order in half, and typically differed by a factor of two in the rest."}, "notes": ["The values leave out spin–orbit coupling.", "The remaining notes are on the crystal's structure and ground state.", "Without a U, r²SCAN can turn an insulating sulfide or selenide with moments into a metal, as r²SCAN did GaV₄S₈ in our tests, though most such metals had no gap in HSE06 either.", "r²SCAN can give a metal moments that are too large, or that the real one lacks, and can choose the wrong order."], "values": {"log_moment_slope_with_log_volume": 0.95, "hydrostatic_bulk_modulus_GPa": 75.4}, "structure": {"cell": {"a": 7.296, "b": 7.351, "c": 10.427}, "sites": [["Zn", "4e", 0, 0.25, 0.628], ["Cr", "4c", 0.25, 0.25, 0.25], ["Sn", "4a", 0, 0, 0], ["S", "8h", 0, 0.0238, 0.2505], ["S", "8i", 0.2459, 0.25, 0.4812]], "relaxed_in": "r²SCAN", "starting_structure": "a calculated one from the Alexandria database"}, "ground_state": {"method": "r²SCAN", "program": "dft", "energy_above_hull_meV_per_atom": 99, "magnetic_order": "ferromagnetic"}, "notes_on_the_results": {"notes": ["With 2% less and more volume (steps of 0.02 in ln V), and the shape and atoms relaxed, in the same magnetic order, the pressure changes by +1.56 and −1.45 GPa, which is a bulk modulus of 75.4 GPa. Each 1% of volume changes a by 0.42%, b by 0.34% and c by 0.24%.", "The integral of the spin density's size, which is 0.53 μB per atom, changes by −2.12% when squeezed and by +1.70% when stretched, so d ln m/d ln V is 0.95. The net moment changes by −0.043 and +0.017 μB per formula unit."]}, "run_times": {"this_property": ["r²SCAN relaxation in a fixed cell, 8 runs (14 atoms, 300 k-points, spin-polarised): from 29 s (2 steps) to 65 s (4 steps) on 16 vCPUs, summing to 6.5 min."]}}